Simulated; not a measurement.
{"series": "Wet etching of Sn(OH)F₂–OSn(OH)₃, with 3 further water molecules", "what_changes": "the etchant", "about": "These values are gathered from the members' own records, and the series may have further members that aren't given here. A pair of members is compared in the methods that have both. The methods disagree on it if two put it in opposite orders, each by more than any stated margin, and it's otherwise too close to tell if one is within that margin. Signs are counted likewise. A percentage is null where the mean size is within the margin. Agreement between methods doesn't show that they're right.", "quantities": [{"quantity": "the free-energy barrier at 25 °C, in kJ/mol, as the largest rise from the separate reactants, their complex or an intermediate", "methods_and_checks": ["Each cluster is a free molecule, whose name gives the bond that breaks after a dash, or as atoms 1 and 2 of its SMILES, and one step's rate isn't a film's etch rate. The functionals' values are def2-TZVPD single points by PySCF 2.15.1, in SMD water unless another continuum is named, on B3LYP-D4's structures, which a learned potential proposed, and with B3LYP-D4's vibrations. Any CCSD(T) is Psi4 1.11's DLPNO, with MP2's correction to the basis limit and ωB97M-V's solvation. The separate reactants are the cluster alone, and the etchant with its waters, each at 1 mol/L but for water, which is pure. Every method's barrier is along the path whose top is the lowest found by ωB97M-V, though it may start from a minimum beside that path, and every method's highest free energy is on that same path, which needn't be the lowest by the other methods. These calculations missed their check against measurements. ωB97M-V's barriers are 13 kJ/mol (17%) off on average for molecules in water, and order 49 of 53 clearly different pairs rightly, but its differences are about as far off as the measured ones are large. Against films' etch rates it's 27 kJ/mol (30%) off for Si, Ge and their compounds, and 44 (54%) too low for metals' oxides. It orders only 24 of 35 clear pairs of films rightly, and wrongly makes nitride faster than silica in dilute HF, and Ge slower than Si in H₂O₂.", "A metal starts with at most four neighbours here, fewer than it has in many solids, and so may react far more easily than its film. Its levels include its uptake of water, which is taken to be fast, so they aren't like for like with a nonmetal's. It can take up only the case's own few waters, which it shares with any second metal, so it may still have too few.", {"for": ["OH⁻", "H₃O⁺ (hydrolysis)"], "about": "Water's own path also runs in such a bath, so a barrier above water's doesn't mean that this etchant slows the step."}, {"for": ["HF with H₃O⁺", "HCl"], "about": "The etchant's parts start together, and the cost of bringing them together from a dilute bath is left out."}], "members": [{"member": "water", "note": "Hydrolysis.", "ωB97M-V": 51.3, "PBE0-D3(BJ)": 48.3, "r²SCAN-D4": 53.2, "LC-ωPBE-D3(BJ)": 53.0, "ωB97M-V in C-PCM": 53.7}, {"member": "OH⁻", "note": "Hydrolysis.", "ωB97M-V": 53.6, "PBE0-D3(BJ)": 51.5, "r²SCAN-D4": 56.7, "LC-ωPBE-D3(BJ)": 56.0, "ωB97M-V in C-PCM": 55.3}, {"member": "H₃O⁺ (hydrolysis)", "note": "Hydrolysis.", "ωB97M-V": 62.5, "PBE0-D3(BJ)": 55.8, "r²SCAN-D4": 62.6, "LC-ωPBE-D3(BJ)": 62.2, "ωB97M-V in C-PCM": 66.7}, {"member": "HF", "note": "Binding first.", "ωB97M-V": 63.4, "PBE0-D3(BJ)": 59.5, "r²SCAN-D4": 65.4, "LC-ωPBE-D3(BJ)": 65.4, "ωB97M-V in C-PCM": 68.3}, {"member": "F⁻", "note": "Binding first. Its record lists a doubt.", "ωB97M-V": 68.5, "PBE0-D3(BJ)": 65.0, "r²SCAN-D4": 71.0, "LC-ωPBE-D3(BJ)": 71.1, "ωB97M-V in C-PCM": 71.6}, {"member": "HF₂⁻", "note": "Binding first.", "ωB97M-V": 78.2, "PBE0-D3(BJ)": 85.8, "r²SCAN-D4": 78.6, "LC-ωPBE-D3(BJ)": 85.3, "ωB97M-V in C-PCM": 78.1}, {"member": "HF with H₃O⁺", "note": "Binding first. Its zero leaves out the coming together of HF and H₃O⁺ from a dilute bath, whose free energy is +21 kJ/mol by ωB97M-V at 1 mol/L, from three waters round each. Its record lists a doubt.", "ωB97M-V": 66.5, "PBE0-D3(BJ)": 75.2, "r²SCAN-D4": 68.8, "LC-ωPBE-D3(BJ)": 76.0, "ωB97M-V in C-PCM": 60.6}, {"member": "H₃PO₄", "note": "Binding first. Its record lists a doubt.", "ωB97M-V": 50.2, "PBE0-D3(BJ)": 45.4, "r²SCAN-D4": 47.4, "LC-ωPBE-D3(BJ)": 51.8, "ωB97M-V in C-PCM": 51.8}, {"member": "HCl", "note": "Binding first. Its zero leaves out the coming together of Cl⁻ and H₃O⁺ from a dilute bath, whose free energy is +22 kJ/mol by ωB97M-V at 1 mol/L, from three waters round each.", "ωB97M-V": 57.0, "PBE0-D3(BJ)": 55.8, "r²SCAN-D4": 58.8, "LC-ωPBE-D3(BJ)": 60.4, "ωB97M-V in C-PCM": 62.8}, {"member": "H₂O₂, keeping its O–O bond", "note": "Binding first. Its record lists a doubt.", "ωB97M-V": 58.7, "PBE0-D3(BJ)": 55.5, "r²SCAN-D4": 62.2, "LC-ωPBE-D3(BJ)": 59.3, "ωB97M-V in C-PCM": 71.2}], "agreement": {"margin": 4.0, "all methods": {"on_each_member's_sign": {"agree": 10, "disagree": 0}, "on_each_pair's_order": {"agree": 27, "disagree": 4, "too_close_to_tell": 14}}, "PBE0-D3(BJ) against ωB97M-V": {"on_each_member's_sign": {"agree": 10, "disagree": 0}, "on_each_pair's_order": {"agree": 31, "disagree": 0, "too_close_to_tell": 14}, "mean_difference": -1.21, "mean_absolute_difference_as_percent_of_the_mean_size": 7.3, "mean_absolute_difference_in_changes_between_members_as_percent_of_their_mean_size": 52.9}, "r²SCAN-D4 against ωB97M-V": {"on_each_member's_sign": {"agree": 10, "disagree": 0}, "on_each_pair's_order": {"agree": 33, "disagree": 0, "too_close_to_tell": 12}, "mean_difference": 1.48, "mean_absolute_difference_as_percent_of_the_mean_size": 3.3, "mean_absolute_difference_in_changes_between_members_as_percent_of_their_mean_size": 19.5}, "LC-ωPBE-D3(BJ) against ωB97M-V": {"on_each_member's_sign": {"agree": 10, "disagree": 0}, "on_each_pair's_order": {"agree": 33, "disagree": 0, "too_close_to_tell": 12}, "mean_difference": 3.06, "mean_absolute_difference_as_percent_of_the_mean_size": 5.1, "mean_absolute_difference_in_changes_between_members_as_percent_of_their_mean_size": 31.7}, "ωB97M-V in C-PCM against ωB97M-V": {"on_each_member's_sign": {"agree": 10, "disagree": 0}, "on_each_pair's_order": {"agree": 29, "disagree": 1, "too_close_to_tell": 15}, "mean_difference": 3.02, "mean_absolute_difference_as_percent_of_the_mean_size": 6.9, "mean_absolute_difference_in_changes_between_members_as_percent_of_their_mean_size": 50.4}}}, {"quantity": "the path's highest free energy above the separate reactants at 25 °C, in kJ/mol", "methods_and_checks": ["Each cluster is a free molecule, whose name gives the bond that breaks after a dash, or as atoms 1 and 2 of its SMILES, and one step's rate isn't a film's etch rate. The functionals' values are def2-TZVPD single points by PySCF 2.15.1, in SMD water unless another continuum is named, on B3LYP-D4's structures, which a learned potential proposed, and with B3LYP-D4's vibrations. Any CCSD(T) is Psi4 1.11's DLPNO, with MP2's correction to the basis limit and ωB97M-V's solvation. The separate reactants are the cluster alone, and the etchant with its waters, each at 1 mol/L but for water, which is pure. Every method's barrier is along the path whose top is the lowest found by ωB97M-V, though it may start from a minimum beside that path, and every method's highest free energy is on that same path, which needn't be the lowest by the other methods. These calculations missed their check against measurements. ωB97M-V's barriers are 13 kJ/mol (17%) off on average for molecules in water, and order 49 of 53 clearly different pairs rightly, but its differences are about as far off as the measured ones are large. Against films' etch rates it's 27 kJ/mol (30%) off for Si, Ge and their compounds, and 44 (54%) too low for metals' oxides. It orders only 24 of 35 clear pairs of films rightly, and wrongly makes nitride faster than silica in dilute HF, and Ge slower than Si in H₂O₂.", "A metal starts with at most four neighbours here, fewer than it has in many solids, and so may react far more easily than its film. Its levels include its uptake of water, which is taken to be fast, so they aren't like for like with a nonmetal's. It can take up only the case's own few waters, which it shares with any second metal, so it may still have too few.", {"for": ["OH⁻", "H₃O⁺ (hydrolysis)"], "about": "Water's own path also runs in such a bath, so a barrier above water's doesn't mean that this etchant slows the step."}, {"for": ["HF with H₃O⁺", "HCl"], "about": "The etchant's parts start together, and the cost of bringing them together from a dilute bath is left out."}], "members": [{"member": "water", "ωB97M-V": -95.3, "PBE0-D3(BJ)": -77.0, "r²SCAN-D4": -103.4, "LC-ωPBE-D3(BJ)": -90.5, "ωB97M-V in C-PCM": -102.1}, {"member": "OH⁻", "ωB97M-V": -162.8, "PBE0-D3(BJ)": -138.8, "r²SCAN-D4": -165.4, "LC-ωPBE-D3(BJ)": -151.9, "ωB97M-V in C-PCM": -186.2}, {"member": "H₃O⁺ (hydrolysis)", "ωB97M-V": -74.3, "PBE0-D3(BJ)": -57.6, "r²SCAN-D4": -79.6, "LC-ωPBE-D3(BJ)": -69.2, "ωB97M-V in C-PCM": -77.4}, {"member": "HF", "ωB97M-V": -77.4, "PBE0-D3(BJ)": -58.9, "r²SCAN-D4": -83.0, "LC-ωPBE-D3(BJ)": -74.4}, {"member": "F⁻", "ωB97M-V": -102.1, "PBE0-D3(BJ)": -83.9, "r²SCAN-D4": -110.5, "LC-ωPBE-D3(BJ)": -95.0, "ωB97M-V in C-PCM": -126.5}, {"member": "HF₂⁻", "ωB97M-V": -97.2, "PBE0-D3(BJ)": -75.4, "r²SCAN-D4": -112.4, "LC-ωPBE-D3(BJ)": -90.2, "ωB97M-V in C-PCM": -124.2}, {"member": "HF with H₃O⁺", "ωB97M-V": -112.0, "PBE0-D3(BJ)": -84.1, "r²SCAN-D4": -110.5, "LC-ωPBE-D3(BJ)": -105.8, "ωB97M-V in C-PCM": -114.8}, {"member": "H₃PO₄", "ωB97M-V": -107.5, "PBE0-D3(BJ)": -92.1, "r²SCAN-D4": -118.2, "LC-ωPBE-D3(BJ)": -105.2, "ωB97M-V in C-PCM": -111.3}, {"member": "HCl", "ωB97M-V": -102.3, "PBE0-D3(BJ)": -80.1, "r²SCAN-D4": -101.9, "LC-ωPBE-D3(BJ)": -95.4, "ωB97M-V in C-PCM": -112.5}, {"member": "H₂O₂, keeping its O–O bond", "ωB97M-V": -75.3, "PBE0-D3(BJ)": -61.3, "r²SCAN-D4": -89.9, "LC-ωPBE-D3(BJ)": -71.9, "ωB97M-V in C-PCM": -78.7}]}, {"quantity": "the free energy of the whole reaction with the neutral reagent, between separate molecules with no explicit water at 25 °C, in kJ/mol", "methods_and_checks": ["Each cluster is a free molecule, whose name gives the bond that breaks after a dash, or as atoms 1 and 2 of its SMILES, and one step's rate isn't a film's etch rate. The functionals' values are def2-TZVPD single points by PySCF 2.15.1, in SMD water unless another continuum is named, on B3LYP-D4's structures, which a learned potential proposed, and with B3LYP-D4's vibrations. Any CCSD(T) is Psi4 1.11's DLPNO, with MP2's correction to the basis limit and ωB97M-V's solvation. The separate reactants are the cluster alone, and the etchant with its waters, each at 1 mol/L but for water, which is pure.", "Against eight measured equilibria, ωB97M-V's net reactions are 28 kJ/mol (109%) too favourable for the four in which HF replaces a borate's OH, and 6 (47%) off on average for the rest.", {"for": ["HF"], "about": "Against the NBS tables (Wagman et al., J. Phys. Chem. Ref. Data 11, Suppl. 2, 1982), ωB97M-V in SMD hydrates a lone HF 14 kJ/mol (43%) too weakly, and a water 4 kJ/mol (16%) too strongly, which by itself makes the side with HF too high."}], "members": [{"member": "water", "ωB97M-V": -14.3, "PBE0-D3(BJ)": -13.3, "r²SCAN-D4": -12.8, "LC-ωPBE-D3(BJ)": -13.9, "CCSD(T)": -9.2, "ωB97M-V in C-PCM": -11.8}, {"member": "HF", "ωB97M-V": -24.2, "PBE0-D3(BJ)": -22.0, "r²SCAN-D4": -25.1, "LC-ωPBE-D3(BJ)": -25.0, "CCSD(T)": -17.5, "ωB97M-V in C-PCM": -16.4}, {"member": "H₃PO₄", "ωB97M-V": -7.5, "PBE0-D3(BJ)": -6.6, "r²SCAN-D4": -5.0, "LC-ωPBE-D3(BJ)": -9.2, "CCSD(T)": -4.3, "ωB97M-V in C-PCM": -4.0}, {"member": "HCl", "ωB97M-V": -59.6, "PBE0-D3(BJ)": -62.8, "r²SCAN-D4": -58.5, "LC-ωPBE-D3(BJ)": -56.6, "CCSD(T)": -54.7, "ωB97M-V in C-PCM": -54.6}, {"member": "H₂O₂, keeping its O–O bond", "ωB97M-V": 15.0, "PBE0-D3(BJ)": 14.6, "r²SCAN-D4": 9.7, "LC-ωPBE-D3(BJ)": 17.7, "CCSD(T)": 19.5, "ωB97M-V in C-PCM": 17.9}], "agreement": {"margin": 4.0, "all methods": {"on_each_member's_sign": {"agree": 4, "disagree": 0, "too_close_to_tell": 1}, "on_each_pair's_order": {"agree": 10, "disagree": 0}}, "PBE0-D3(BJ) against ωB97M-V": {"on_each_member's_sign": {"agree": 5, "disagree": 0}, "on_each_pair's_order": {"agree": 10, "disagree": 0}, "mean_difference": 0.1, "mean_absolute_difference_as_percent_of_the_mean_size": 6.4, "mean_absolute_difference_in_changes_between_members_as_percent_of_their_mean_size": 7.4}, "r²SCAN-D4 against ωB97M-V": {"on_each_member's_sign": {"agree": 5, "disagree": 0}, "on_each_pair's_order": {"agree": 10, "disagree": 0}, "mean_difference": -0.22, "mean_absolute_difference_as_percent_of_the_mean_size": 9.4, "mean_absolute_difference_in_changes_between_members_as_percent_of_their_mean_size": 10.8}, "LC-ωPBE-D3(BJ) against ωB97M-V": {"on_each_member's_sign": {"agree": 5, "disagree": 0}, "on_each_pair's_order": {"agree": 10, "disagree": 0}, "mean_difference": 0.72, "mean_absolute_difference_as_percent_of_the_mean_size": 7.1, "mean_absolute_difference_in_changes_between_members_as_percent_of_their_mean_size": 7.8}, "CCSD(T) against ωB97M-V": {"on_each_member's_sign": {"agree": 5, "disagree": 0}, "on_each_pair's_order": {"agree": 10, "disagree": 0}, "mean_difference": 4.88, "mean_absolute_difference_as_percent_of_the_mean_size": 20.2, "mean_absolute_difference_in_changes_between_members_as_percent_of_their_mean_size": 4.6}, "ωB97M-V in C-PCM against ωB97M-V": {"on_each_member's_sign": {"agree": 4, "disagree": 0, "too_close_to_tell": 1}, "on_each_pair's_order": {"agree": 10, "disagree": 0}, "mean_difference": 4.34, "mean_absolute_difference_as_percent_of_the_mean_size": 18.0, "mean_absolute_difference_in_changes_between_members_as_percent_of_their_mean_size": 7.7}}}]}